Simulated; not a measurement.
{"series": "Guests put into the same voids of amorphous TaC, in which only the guest changes", "guest": "Mo", "host": "amorphous TaC", "what": "One extra Mo atom, put in turn into each cell's roomiest void and the roomiest that lies 4.5 Å or more from that, and the lowest way that was found out of the place in which it comes to rest. That can be the site of a host atom, which it has pushed away. These are single hops, often uphill or with neighbours moving too, and not a path across the film.", "method": "Plane-wave PAW DFT in our DFT code, in neutral cells at the host's own lattice, with a Gaussian smearing of 0.1 eV and no vibrational terms. r²SCAN relaxed the atoms to about 0.025 eV/Å, and ran climbing-image elastic bands to 0.06, at the one k-point (¼, ¼, ¼) and without the program's default test that a top has only one unstable direction. Its energies are single points with a search for lower electronic states, on a shifted 2×2×2 mesh, with a smooth cutoff centred on 510 eV, and are extrapolated to no smearing. PBEsol and RPBE have the same structures, scaled to the host's volume in that functional, with no relaxation or search of their own, so a very low barrier can come out negative. They start from r²SCAN's state, or for a foreign guest from V to Ni afresh, with a moment on it.", "search": "The learned potential PET-MAD-S 1.6 let the guest fall, up to six times, to any lower state that it found within 2 Å or behind a barrier under 0.3 eV. It then pulled it in up to 16 directions until it rested in a well 2 Å or more away, and relaxed up to six of those paths. r²SCAN ran up to four of the lowest. From r²SCAN's start, another learned potential then made bands to up to 32 points around the guest, and r²SCAN ran up to three of the lowest. Where r²SCAN met a lower start, both searches proposed again from there, for up to six rounds in all. r²SCAN's lowest band from the last start that moves the guest 1.8 Å or more is given, with any that ends in a well preferred. In 3 of the voids a like guest's result pointed to a much lower path or site, so its path, or its whole structure with this guest in its place, was tried too, with more rounds from any lower start. ", "definitions": "The solution energy is the cell's with the guest, less the host's and that of an atom of the guest's element. Where the host relaxed to a lower state once the guest was taken out, that state is the reference (host_settled_by_eV). The barrier is the path's top over its start, and the top over the element is the sum of those two. Any settling of the glass along the path counts in its top and end. An element's reference is its crystal, relaxed in each functional: body-centred cubic Mo. A rate is (kT/h) exp(−barrier/kT), with that prefactor assumed, for a guest that is already at the start. It ignores the hop back, and so is no rate of diffusion. Neighbours lie within 0.45 Å of the sum of the two covalent radii. Charges and volumes are Bader's, and are null where the program warned of unstable basins at or beside the guest, and for Be, whose charges proved erratic. Moments are Hirshfeld's, and in a host that is otherwise no magnet a small one on the cell alone may be an artefact. atoms_near lists those within 3.6 Å of the guest, by their x, y and z from it in Å. band is at the one k-point, and gives each image's distance of the guest from its start in Å, and its energy in eV. Of the other bands, an unfinished one was usually stopped as too high, so its top is no saddle, and one to no well ends under 0.05 eV below its top. band's_warnings are the program's own codes. estimated_change_at_a_relaxed_volume_eV comes from the pressures and the bulk modulus, and isn't included in any value.", "lab_check": "This missed its check. It rests on three loose measurements of Cu's activation energy, with a mark of 25% on average. The last probably includes the energy of solution, and our mean top over the element is 58% under it. We found no value that we could use for amorphous Ta–N, Ta–Si–N, Ti–Si–N, W–N or a carbide. In 32 scored cases in metallic glasses the same barrier was on average 53% off, and too low in all. So these single hops' barriers and rates shouldn't be taken for those of long-range diffusion. No solution energy was checked.", "known_errors": "Sites differ, so in nitrides and carbides a case's mean solution energy has a standard error of about 0.24 eV (34% of its typical size), and its mean barrier one of 0.23 eV (18%). In other hosts those are 0.16 eV (26%) and 0.18 eV (16%). A missed path leaves a barrier too high, and a missed site leaves a solution energy too high and usually its barrier too low. A settling of the glass that no run exposed counts as binding, and leaves a solution energy too low. The later rounds of the search lowered the first round's top by over 0.1 eV in 161 of 791 voids. In 5% of hops the motion across the top is chiefly the host's, so the barrier of the guest's own step may differ. In 15 cases, a search twice as hard from another seed moved 90 solution energies by a mean of 0.24 eV (31% of their mean size): 22 down and 14 up by over 0.1 eV, and at worst by 2.0. It moved 88 barriers by a mean of 0.29 eV (22% of their mean size): 22 down and 24 up by over 0.1 eV, and at worst by 2.5. It moved those 15 cases' mean barriers by a mean of 0.16 eV (12% of their mean size). Going from the one k-point to the mesh moved 1309 barriers of voids and vacancies by a mean of 0.05 eV (5% of their mean size), and a 3×3×3 mesh then moved 16 voids' barriers by a mean of 0.02 eV (1% of their mean size). VASP's r²SCAN, on the same structures, differed from 23 barriers by a mean of 0.005 eV (0.5% of their mean size). The test of a top's order left 13 voids' barriers unchanged, 12 of them in metallic glasses. Three more, in trial cells of nitrides, gave no comparison, as the repeat found a lower start. No larger cell was tried.", "the_host": {"cells": "3 periodic cells with no surface, chosen from four or five for a low energy and no strong Bragg peak, though so small a cell can be partly ordered or demixed. Learned potentials quenched them from the melt (NEP89, under 1 GPa, at about 800 K/ps; PET-MAD-S 1.6 at about 400 K/ps). The learned PET-MAD-S 1.6 annealed each briefly and kept whichever of 440 or more local disturbances, swaps of unlike atoms among them, lowered it, and r²SCAN relaxed it to about zero stress. Such a glass can still settle further, and a deposited film can be more porous, less pure or crystalline.", "atoms_in_a_cell": {"C": 56, "Ta": 56}, "in_r²SCAN_without_spin": {"density_g_cm3": 13.17, "one_cell's_rough_bulk_modulus_GPa": 240, "states_at_the_Fermi_level_per_eV_and_atom": 0.29, "mean_Bader_charges_e": {"C": -1.66, "Ta": 1.66}}}, "over_the_voids": {"solution_energy_eV": {"count": 6, "mean": {"PBEsol": -1.11}, "r²SCAN's_standard_error": 0.54, "methods'_agreement_beyond_0.05_eV": {"on_each_member's_sign": {"agree": 6, "disagree": 0}, "on_each_pair's_order": {"agree": 14, "disagree": 1}}}, "barrier_eV": {"count": 6, "mean": {"r²SCAN": 1.98, "PBEsol": 1.93, "RPBE": 1.86}, "r²SCAN's_range": [3.22], "r²SCAN's_standard_error": 0.43, "methods'_agreement_beyond_0.05_eV": {"on_each_member's_sign": {"agree": 6, "disagree": 0}, "on_each_pair's_order": {"agree": 14, "disagree": 0, "too_close_to_tell": 1}}}, "top_over_the_element_eV": {"count": 6, "mean": {"PBEsol": 0.82, "RPBE": 1.22}, "r²SCAN's_range": [2.82], "r²SCAN's_standard_error": 0.42, "methods'_agreement_beyond_0.05_eV": {"on_each_member's_sign": {"agree": 4, "disagree": 2}, "on_each_pair's_order": {"agree": 15, "disagree": 0}}}}, "voids": [{"cell": 1, "took_the_site_of_a_host_atom": "Ta", "doubts": ["Some of these results are doubtful; see the notes after them."], "solution_energy_eV": {"PBEsol": -2.73, "RPBE": -2.09}, "barrier_eV": {"r²SCAN": 2.58, "PBEsol": 2.54, "RPBE": 2.46}, "top_over_the_element_eV": {"PBEsol": -0.19}, "end_over_start_eV": {"r²SCAN": 2.5, "PBEsol": 2.44, "RPBE": 2.4}, "log10_of_the_hop's_rate_per_s": {"100 °C": {"r²SCAN": -21.9, "PBEsol": -21.4, "RPBE": -20.3, "spread": 1.6}, "400 °C": {"r²SCAN": -6.1, "PBEsol": -5.9, "RPBE": -5.3, "spread": 0.8}}, "host_settled_by_eV": {"r²SCAN": 1.75}, "in_r²SCAN": {"start's_distance_from_the_void_Å": 2.8, "at_the_start": {"neighbours": {"C": {"count": 4, "shortest_Å": 1.97, "mean_Å": 2.07}, "Ta": {"count": 7, "shortest_Å": 2.82, "mean_Å": 3.15}}, "charge_e": 1.2, "volume_Å³": 15.0, "moment_μB": 0.0, "atoms_near": "C 0.22 -1.69 0.98; C -2.06 0.01 0.08; C 0.95 -0.67 -1.72; C 0.27 1.19 1.81; Ta -1.75 2.02 0.92; Ta 2.04 -2.04 -0.15; Ta 1.71 -0.38 2.45; Ta -1.18 -0.94 2.61; C -2.93 -0.88 -0.64; Ta 0.18 0.73 -3.10; Ta -2.91 1.22 -1.63; Ta -0.51 -3.51 -0.47"}, "host_atoms_displaced_over_1_Å_at_the_start": {"C": 3, "Ta": 2}, "rise_in_the_cell's_pressure_on_insertion_GPa": -0.02, "estimated_change_at_a_relaxed_volume_eV": {"solution_energy": 0.0, "barrier": 0.06}, "at_the_top": {"neighbours": {"C": {"count": 3, "shortest_Å": 2.13, "mean_Å": 2.27}, "Ta": {"count": 8, "shortest_Å": 2.62, "mean_Å": 3.12}}, "charge_e": 0.61, "volume_Å³": 17.9, "moment_μB": 0.0}, "moving_most_across_the_top": "the guest", "at_the_end": {"neighbours": {"C": {"count": 4, "shortest_Å": 2.25, "mean_Å": 2.34}, "Ta": {"count": 6, "shortest_Å": 2.58, "mean_Å": 2.9}}, "charge_e": 0.58, "volume_Å³": 17.2, "moment_μB": 0.0}, "jump_Å": 2.99, "neighbours_left_behind": 9, "other_atoms_that_moved_over_1_Å": [], "band": [[0.0, 0.0], [0.2, 0.11], [0.7, 0.18], [1.3, -0.05], [1.4, 0.01], [1.7, 0.29], [2.2, 1.56], [2.7, 2.46], [3.0, 2.39]], "band's_warnings": ["neb_end_point"], "other_bands'_tops_eV": ["2.46", "4.37 (unfinished)", "3.04 (unfinished)"], "moved_with_spin": false, "rise_in_the_cell's_pressure_from_start_to_top_GPa": -0.78}, "notes_on_the_results": {"doubts": ["The host settled by 1.8 eV around this guest, so its cell is no longer quite the one that other guests met."]}}, {"cell": 1, "doubts": ["Some of these results are doubtful; see the notes after them."], "solution_energy_eV": {"PBEsol": -1.0, "RPBE": -0.56}, "barrier_eV": {"r²SCAN": 0.86, "PBEsol": 0.67, "RPBE": 0.8}, "top_over_the_element_eV": {"PBEsol": -0.34, "RPBE": 0.24}, "end_over_start_eV": {"r²SCAN": 0.1, "PBEsol": 0.02, "RPBE": 0.06}, "log10_of_the_hop's_rate_per_s": {"100 °C": {"r²SCAN": 1.3, "PBEsol": 3.9, "RPBE": 2.0, "spread": 2.6}, "400 °C": {"r²SCAN": 6.7, "PBEsol": 8.1, "RPBE": 7.1, "spread": 1.4}}, "host_settled_by_eV": {"r²SCAN": 1.09}, "in_r²SCAN": {"start's_distance_from_the_void_Å": 0.7, "at_the_start": {"neighbours": {"C": {"count": 4, "shortest_Å": 2.05, "mean_Å": 2.2}, "Ta": {"count": 10, "shortest_Å": 2.81, "mean_Å": 3.12}}, "charge_e": 0.91, "volume_Å³": 14.5, "moment_μB": 0.0, "atoms_near": "C 0.25 -1.91 -0.72; C -1.81 -0.03 -1.07; C 0.28 -1.07 1.89; C 2.20 -0.06 -1.03; Ta 2.06 -1.77 0.73; Ta -0.75 -0.90 -2.59; Ta -2.69 0.69 0.64; Ta -1.27 -2.37 1.00; Ta 2.50 1.51 0.30; C 1.11 2.27 1.63; Ta 1.33 1.21 -2.62; Ta 1.47 0.48 2.84; C -1.83 2.80 -0.11; Ta -1.68 2.00 -2.10; C 1.43 2.87 -1.20; Ta -1.36 -0.18 3.14; C -2.79 -1.10 1.86; C 3.20 -0.18 1.58"}, "host_atoms_displaced_over_1_Å_at_the_start": {"C": 2, "Ta": 2}, "rise_in_the_cell's_pressure_on_insertion_GPa": 0.55, "estimated_change_at_a_relaxed_volume_eV": {"solution_energy": -0.03, "barrier": 0.01}, "at_the_top": {"neighbours": {"C": {"count": 5, "shortest_Å": 2.11, "mean_Å": 2.28}, "Ta": {"count": 9, "shortest_Å": 2.76, "mean_Å": 3.16}}, "charge_e": 0.96, "volume_Å³": 14.4, "moment_μB": 0.0}, "moving_most_across_the_top": "the guest", "at_the_end": {"neighbours": {"C": {"count": 4, "shortest_Å": 1.95, "mean_Å": 2.09}, "Ta": {"count": 10, "shortest_Å": 2.8, "mean_Å": 3.18}}, "charge_e": 0.92, "volume_Å³": 14.8, "moment_μB": 0.0}, "jump_Å": 2.82, "neighbours_left_behind": 10, "other_atoms_that_moved_over_1_Å": [], "band": [[0.0, 0.0], [0.2, 0.37], [0.7, 0.74], [1.0, 0.76], [1.2, 0.79], [1.6, 0.95], [2.1, 0.9], [2.6, 0.7], [2.8, 0.31], [2.8, 0.27], [2.8, 0.11]], "other_bands'_tops_eV": ["0.95", "3.66 (unfinished)", "3.97 (unfinished)", "4.22 (unfinished)"], "moved_with_spin": false, "rise_in_the_cell's_pressure_from_start_to_top_GPa": -0.15}, "notes_on_the_results": {"doubts": ["The host settled by 1.1 eV around this guest, so its cell is no longer quite the one that other guests met."]}}, {"cell": 2, "doubts": ["Some of these results are doubtful; see the notes after them."], "solution_energy_eV": {"r²SCAN": -0.49, "PBEsol": -1.09, "RPBE": -0.56}, "barrier_eV": {"r²SCAN": 2.09, "PBEsol": 2.19, "RPBE": 2.06}, "top_over_the_element_eV": {"r²SCAN": 1.61, "PBEsol": 1.1, "RPBE": 1.5}, "end_over_start_eV": {"r²SCAN": -1.02, "PBEsol": -0.76, "RPBE": -0.95}, "log10_of_the_hop's_rate_per_s": {"100 °C": {"r²SCAN": -15.4, "PBEsol": -16.7, "RPBE": -14.9, "spread": 1.8}, "400 °C": {"r²SCAN": -2.5, "PBEsol": -3.3, "RPBE": -2.3, "spread": 1.0}}, "in_r²SCAN": {"start's_distance_from_the_void_Å": 0.4, "at_the_start": {"neighbours": {"C": {"count": 5, "shortest_Å": 2.14, "mean_Å": 2.22}, "Ta": {"count": 11, "shortest_Å": 2.61, "mean_Å": 3.01}}, "charge_e": 0.85, "volume_Å³": 12.9, "moment_μB": 0.0}, "host_atoms_displaced_over_1_Å_at_the_start": {}, "rise_in_the_cell's_pressure_on_insertion_GPa": 0.96, "estimated_change_at_a_relaxed_volume_eV": {"solution_energy": -0.01, "barrier": -0.02}, "at_the_top": {"neighbours": {"C": {"count": 5, "shortest_Å": 2.15, "mean_Å": 2.24}, "Ta": {"count": 10, "shortest_Å": 2.55, "mean_Å": 2.97}}, "charge_e": 0.69, "volume_Å³": 13.1, "moment_μB": 0.0, "atoms_near": "C -0.20 2.00 0.75; C -0.06 -1.89 -1.06; C -0.39 -0.43 2.12; C -0.35 0.64 -2.17; C -2.34 -0.54 0.16; Ta -0.88 -2.21 0.93; Ta 1.42 -0.65 -2.23; Ta 1.50 2.24 -0.44; Ta -1.87 -1.00 -1.82; Ta -2.08 1.11 1.64; Ta 0.78 1.30 2.45; Ta 1.53 -1.47 2.30; Ta 1.76 -2.65 -0.33; Ta 3.22 0.26 0.38; C 2.71 0.96 -1.70; Ta -1.81 2.09 -2.23"}, "moving_most_across_the_top": "Ta, 2.7 Å from the guest", "at_the_end": {"neighbours": {"C": {"count": 4, "shortest_Å": 2.04, "mean_Å": 2.1}, "Ta": {"count": 9, "shortest_Å": 2.64, "mean_Å": 2.93}}, "charge_e": 0.8, "volume_Å³": 13.2, "moment_μB": 0.0}, "jump_Å": 3.06, "neighbours_left_behind": 11, "other_atoms_that_moved_over_1_Å": ["Ta 2.5", "C 1.4", "C 1.2"], "band": [[0.0, 0.0], [0.1, 0.51], [0.2, 0.96], [0.2, 2.05], [0.2, 0.91], [0.5, 0.17], [0.6, 0.56], [1.5, 1.58], [2.2, 0.76], [2.9, -0.45], [3.1, -1.01]], "other_bands'_tops_eV": ["2.53", "3.48", "3.79 (unfinished)", "6.11 (unfinished)", "8.04 (unfinished)"], "moved_with_spin": false, "rise_in_the_cell's_pressure_from_start_to_top_GPa": 0.5}, "notes_on_the_results": {"doubts": ["The motion across the top is chiefly that of other atoms, so the barrier of the hopping atom's own step may differ."]}}, {"cell": 2, "barrier_eV": {"PBEsol": 0.5, "RPBE": 0.54}, "end_over_start_eV": {"PBEsol": -2.49, "RPBE": -2.29}, "log10_of_the_hop's_rate_per_s": {"100 °C": {"r²SCAN": 5.0, "PBEsol": 6.2, "RPBE": 5.7, "spread": 1.2}, "400 °C": {"r²SCAN": 8.8, "PBEsol": 9.4, "RPBE": 9.1, "spread": 0.6}}, "in_r²SCAN": {"start's_distance_from_the_void_Å": 0.5, "at_the_start": {"neighbours": {"C": {"count": 5, "shortest_Å": 2.06, "mean_Å": 2.2}, "Ta": {"count": 9, "shortest_Å": 2.56, "mean_Å": 3.01}}, "charge_e": 0.72, "volume_Å³": 13.3, "moment_μB": 0.0}, "host_atoms_displaced_over_1_Å_at_the_start": {}, "rise_in_the_cell's_pressure_on_insertion_GPa": 2.59, "estimated_change_at_a_relaxed_volume_eV": {"solution_energy": -0.11, "barrier": 0.03}, "at_the_top": {"neighbours": {"C": {"count": 6, "shortest_Å": 2.11, "mean_Å": 2.38}, "Ta": {"count": 8, "shortest_Å": 2.57, "mean_Å": 2.93}}, "charge_e": 0.71, "volume_Å³": 13.2, "moment_μB": 0.0, "atoms_near": "C -0.76 -1.61 -1.13; C 1.06 -0.04 1.83; C 0.83 0.37 -2.11; C 2.23 0.15 1.07; Ta -0.79 -2.21 1.03; Ta -0.50 2.00 -1.53; C -2.09 1.53 -0.07; C -2.36 -0.65 1.06; Ta 1.54 -1.66 -1.64; Ta -2.56 -0.31 -1.08; Ta 0.90 2.32 1.30; Ta 2.53 1.09 -0.96; C 1.64 -2.50 0.31; Ta -0.84 -0.76 -3.13"}, "moving_most_across_the_top": "the guest", "at_the_end": {"neighbours": {"C": {"count": 4, "shortest_Å": 2.04, "mean_Å": 2.14}, "Ta": {"count": 9, "shortest_Å": 2.67, "mean_Å": 2.92}}, "charge_e": 0.7, "volume_Å³": 13.6, "moment_μB": 0.0}, "jump_Å": 2.32, "neighbours_left_behind": 8, "other_atoms_that_moved_over_1_Å": [], "band": [[0.0, 0.0], [0.1, 0.21], [0.5, 0.52], [0.8, 0.4], [0.9, 0.35], [1.3, -0.33], [1.7, -1.4], [2.1, -2.18], [2.3, -2.35], [2.3, -2.41]], "other_bands'_tops_eV": ["0.52", "2.05 (unfinished)", "2.41 (unfinished)"], "moved_with_spin": false, "rise_in_the_cell's_pressure_from_start_to_top_GPa": -0.34}}, {"cell": 3, "doubts": ["Some of these results are doubtful; see the notes after them."], "solution_energy_eV": {"r²SCAN": -1.79, "PBEsol": -2.24, "RPBE": -1.71}, "barrier_eV": {"r²SCAN": 2.56, "PBEsol": 2.55}, "top_over_the_element_eV": {"r²SCAN": 0.77, "PBEsol": 0.31, "RPBE": 0.68}, "end_over_start_eV": {"r²SCAN": 0.83, "PBEsol": 0.78, "RPBE": 0.68}, "log10_of_the_hop's_rate_per_s": {"100 °C": {"r²SCAN": -21.7, "PBEsol": -21.5, "RPBE": -19.3, "spread": 2.4}, "400 °C": {"r²SCAN": -6.0, "PBEsol": -5.9, "RPBE": -4.7, "spread": 1.3}}, "host_settled_by_eV": {"r²SCAN": 0.79}, "in_r²SCAN": {"start's_distance_from_the_void_Å": 0.5, "at_the_start": {"neighbours": {"C": {"count": 4, "shortest_Å": 2.03, "mean_Å": 2.12}, "Ta": {"count": 10, "shortest_Å": 2.82, "mean_Å": 3.13}}, "charge_e": 1.0, "volume_Å³": 14.1, "moment_μB": 0.0}, "host_atoms_displaced_over_1_Å_at_the_start": {"C": 4, "Ta": 4}, "rise_in_the_cell's_pressure_on_insertion_GPa": 0.5, "estimated_change_at_a_relaxed_volume_eV": {"solution_energy": -0.02, "barrier": -0.04}, "at_the_top": {"neighbours": {"C": {"count": 4, "shortest_Å": 2.05, "mean_Å": 2.22}, "Ta": {"count": 6, "shortest_Å": 2.6, "mean_Å": 2.96}}, "charge_e": 0.9, "volume_Å³": 15.3, "moment_μB": 0.0}, "moving_most_across_the_top": "the guest", "at_the_end": {"neighbours": {"C": {"count": 4, "shortest_Å": 2.0, "mean_Å": 2.08}, "Ta": {"count": 9, "shortest_Å": 2.75, "mean_Å": 2.97}}, "charge_e": 1.02, "volume_Å³": 13.2, "moment_μB": 0.0}, "jump_Å": 3.56, "neighbours_left_behind": 11, "other_atoms_that_moved_over_1_Å": ["C 1.5", "Ta 1.3", "C 1.3", "Ta 1.2", "C 1.0"], "band": [[0.0, 0.0], [0.1, 0.22], [0.1, 0.27], [0.2, -0.01], [0.1, 0.29], [0.3, 0.31], [1.2, 0.49], [1.4, 1.37], [2.3, 2.48], [3.4, 1.02], [3.6, 0.7]], "other_bands'_tops_eV": ["2.48", "4.49 (unfinished)", "4.67 (unfinished)", "5.44 (unfinished)"], "moved_with_spin": false, "rise_in_the_cell's_pressure_from_start_to_top_GPa": 0.57}, "notes_on_the_results": {"doubts": ["The host settled by 0.8 eV around this guest, so its cell is no longer quite the one that other guests met."]}}, {"cell": 3, "solution_energy_eV": {"r²SCAN": -0.4, "PBEsol": -0.72, "RPBE": -0.33}, "barrier_eV": {"r²SCAN": 3.22, "PBEsol": 3.12, "RPBE": 2.9}, "top_over_the_element_eV": {"r²SCAN": 2.82, "PBEsol": 2.4, "RPBE": 2.57}, "end_over_start_eV": {"r²SCAN": 1.38, "PBEsol": 1.27, "RPBE": 1.22}, "log10_of_the_hop's_rate_per_s": {"100 °C": {"r²SCAN": -30.6, "PBEsol": -29.2, "RPBE": -26.3, "spread": 4.3}, "400 °C": {"r²SCAN": -10.9, "PBEsol": -10.2, "RPBE": -8.6, "spread": 2.3}}, "in_r²SCAN": {"start's_distance_from_the_void_Å": 0.5, "at_the_start": {"neighbours": {"C": {"count": 5, "shortest_Å": 2.12, "mean_Å": 2.25}, "Ta": {"count": 8, "shortest_Å": 2.68, "mean_Å": 2.95}}, "charge_e": 0.52, "volume_Å³": 14.4, "moment_μB": 0.0}, "host_atoms_displaced_over_1_Å_at_the_start": {}, "rise_in_the_cell's_pressure_on_insertion_GPa": 1.22, "estimated_change_at_a_relaxed_volume_eV": {"solution_energy": -0.03, "barrier": -0.14}, "at_the_top": {"neighbours": {"C": {"count": 5, "shortest_Å": 1.96, "mean_Å": 2.08}, "Ta": {"count": 8, "shortest_Å": 2.61, "mean_Å": 3.03}}, "charge_e": 0.9, "volume_Å³": 13.2, "moment_μB": 0.0, "atoms_near": "C -1.96 -0.07 -0.04; C 1.91 -0.27 0.63; C 1.86 0.59 -0.64; C -1.46 -1.30 0.82; C 0.08 -1.24 -1.82; Ta 0.37 2.34 -1.10; Ta 0.60 -1.98 1.64; Ta -1.60 0.33 -2.19; Ta 2.31 -1.51 -1.21; Ta -0.48 -3.07 -0.67; C -0.07 -0.61 -3.13; Ta -2.68 1.66 0.93; Ta 2.72 1.71 0.93; Ta -0.01 2.91 1.77; C -1.30 3.32 -0.02"}, "moving_most_across_the_top": "the guest", "at_the_end": {"neighbours": {"C": {"count": 6, "shortest_Å": 2.05, "mean_Å": 2.13}, "Ta": {"count": 6, "shortest_Å": 2.61, "mean_Å": 2.82}}, "charge_e": 0.95, "volume_Å³": 12.0, "moment_μB": 0.0}, "jump_Å": 2.65, "neighbours_left_behind": 7, "other_atoms_that_moved_over_1_Å": [], "band": [[0.0, 0.0], [0.2, 0.46], [0.8, 1.33], [1.1, 2.19], [1.6, 3.22], [2.1, 2.8], [2.5, 1.72], [2.6, 1.39]], "other_bands'_tops_eV": ["3.35", "5.01 (unfinished)", "5.43 (unfinished)"], "proposed_paths_that_gave_no_band": 2, "moved_with_spin": false, "rise_in_the_cell's_pressure_from_start_to_top_GPa": 1.79}}], "run_times": ["a search for paths on the learned potential PET-MAD-S 1.6 (113 atoms): 3,827 s on 16 vCPUs (AMD EPYC).", "r²SCAN relaxations and elastic bands in our DFT code, for a guest in a void, 15 runs (113 atoms): 39 to 147 s each on one H200.", "searches for saddles and their ends with a learned potential, and not DFT, 12 runs (113 atoms): 47 to 175 s each on one shared H100.", "a search for paths on the learned potential PET-MAD-S 1.6, 4 runs (113 atoms): 1,087 to 2,133 s each on 4 vCPUs (AMD EPYC, Intel Xeon).", "r²SCAN relaxations and elastic bands in our DFT code, for a guest in a void, 10 runs (113 atoms): 30 to 96 s each on one H100.", "searches for lower electronic states, and single points in r²SCAN, PBEsol and RPBE, in our DFT code, 6 runs (112 to 113 atoms): 33 to 128 s each on one H100.", "searches for lower electronic states, and single points in r²SCAN, PBEsol and RPBE, in our DFT code, 6 runs (112 to 113 atoms): 33 to 117 s each on one H200.", "r²SCAN relaxation of an element's crystal in our DFT code (1 atoms): 9 s on 8 vCPUs (AMD EPYC).", "PBEsol relaxation of an element's crystal in our DFT code (1 atoms): 7 s on 8 vCPUs (AMD EPYC).", "RPBE relaxation of an element's crystal in our DFT code (1 atoms): 6 s on 8 vCPUs (AMD EPYC)."]}